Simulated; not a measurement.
{"formula": "HfCuSi2", "space_group": "P4/nmm", "property": "Bader charges", "method": {"name": "r²SCAN, with Bader's analysis of the density", "program": "our DFT code", "known_error": "In our tests on over 100 crystals, our DFT code's and VASP's mean charges of an element differed by 0.01 e in the median, and by about 0.3 e at most, in perchlorates, where our DFT code's match a calculation with all the electrons."}, "notes": ["Sites are numbered by element in the order of the structure's list, and are given only where an element's atoms differ by 0.05 e or more.", "A Bader charge is not an oxidation state: in a salt it's usually smaller, and in an alloy it also counts how the atoms share the space.", "Our own script averages the atoms' charges, and gives any maximum of the density on a bond between two like atoms of a non-metal or metalloid to those atoms.", "Electrons between the atoms, as in an electride, count as an atom's unless the density has a maximum there.", "The values leave out spin–orbit coupling."], "values": {"mean_charges_e": {"Hf": 1.52, "Cu": -0.27, "Si": -0.62}, "charges_of_unlike_sites_e": {"Si1": -0.59, "Si2": -0.66}, "mean_basin_volumes_Å3": {"Hf": 13.5, "Cu": 12.2, "Si": 17.3}}, "structure": {"origin_choice": 2, "cell": {"a": 3.661, "c": 8.992}, "sites": [["Hf", "2c", 0.25, 0.25, 0.2662], ["Cu", "2a", 0.75, 0.25, 0], ["Si", "2b", 0.75, 0.25, 0.5], ["Si", "2c", 0.25, 0.25, 0.8299]], "relaxed_in": "r²SCAN", "starting_structure": "a calculated one from the Materials Project"}, "ground_state": {"method": "r²SCAN", "program": "our DFT code", "energy_above_hull_meV_per_atom": 8, "magnetic_order": "none"}, "run_times": {"this_property": ["Our DFT code, r²SCAN single point with Bader charges (8 atoms, 726 k-points): 12 s on 4 vCPUs (AMD EPYC)."]}}